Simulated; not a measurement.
{"formula": "MoZn", "space_group": "I4/mmm", "property": "orbital make-up of the electronic states", "method": {"name": "r²SCAN, with Löwdin's projections of the states", "program": "our DFT code", "known_error": "In our tests on 61 crystals, our DFT code and VASP agreed within 0.05 eV on a centre and 1 point on a share nine times in ten, but another choice of orbitals often changes a share by 10 to 60% of itself, and typically moves a centre by 0.1 eV, or by 0.3 for an early metal's d and 0.7 for a metal's p."}, "notes": ["Our DFT code projects the states on free atoms' orbitals, made orthogonal by Löwdin's method, and our own script averages over energy, so counts and shares are approximate.", "A shell's centre is the mean energy of the middle 80% of its filled states, over all its element's atoms, and its marks are the means around their 10% and 90% points. Its count includes its share of the bonds, so a formally empty shell has one too.", "In our tests against measurement (in arXiv:1505.05245 and arXiv:2007.11150), r²SCAN put the d states of Zn and Cd 1.6 to 3.2 eV too high.", "Energies are from the Fermi level, and states are counted down to −17 eV. A shell may have gaps between its marks, so its centre is a mean and needn't be a level. Weight in a distant band can pull a mark far out, and the centre too.", "Densities of states are of both spins, and are converged to about 5%, except beside narrow peaks and in dips. Those at the Fermi level are averaged over about 0.1 eV, so beside a steep edge they take in its tail.", "The rest of the states lies in shells that aren't named, such as most elements' outer s, or in no orbital, as between the atoms. Most metals' empty p shells aren't projected on, so their neighbours' counts and shares take in part of that weight."], "values": {"filled_shells": {"Mo 4d": {"electrons_per_atom": 5.5, "centre_eV": -2.37, "lower_mark_eV": -5.0, "upper_mark_eV": -0.8}, "Zn 3d": {"electrons_per_atom": 9.9, "centre_eV": -7.58, "lower_mark_eV": -8.0, "upper_mark_eV": -7.1}}, "states_at_the_fermi_level_per_eV_per_atom": 0.33, "mean_states_per_eV_per_atom_in_ranges_from_the_fermi_level": {"−1.5 to 0 eV": 0.64, "−0.3 to 0 eV": 0.33, "0 to 0.3 eV": 0.38, "0 to 1.5 eV": 0.46}, "shares_at_the_fermi_level_percent": {"Mo 4d": 74, "Zn 3d": 2, "the rest": 24}, "states_at_the_fermi_level_per_eV_per_atom_of_its_element": {"Mo 4d": 0.49, "Zn 3d": 0.011}}, "structure": {"cell": {"a": 4.468, "c": 11.894}, "sites": [["Mo", "4d", 0, 0.5, 0.25], ["Mo", "4e", 0, 0, 0.1305], ["Zn", "4c", 0, 0.5, 0], ["Zn", "4e", 0, 0, 0.3793]], "relaxed_in": "r²SCAN", "starting_structure": "a calculated one from the Open Quantum Materials Database"}, "ground_state": {"method": "r²SCAN", "program": "our DFT code", "energy_above_hull_meV_per_atom": 96, "magnetic_order": "none"}, "notes_on_the_results": {"notes": ["Within 1.5 eV of the Fermi level the density of states, per eV and atom and averaged over about 0.1 eV, is highest (0.98) at the lower end of that range. Within 1.5 eV of the Fermi level it is lowest (0.30) at +0.40 eV."]}, "run_times": {"this_property": ["Our DFT code, r²SCAN single point with density of states (8 atoms, 9×9×9 k-mesh, 16×16×16 k-mesh for the density of states): 18 s on 16 vCPUs (Intel Xeon)."]}}